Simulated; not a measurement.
{"formula": "CuHg2InS4", "space_group": "Pmn2_1", "property": "phonon spectrum", "method": {"name": "harmonic phonons by finite displacements in r²SCAN", "program": "The DFT code for the forces and phonopy 4.13 for the interpolation, with our own scripts for the force constants and sums", "known_error": "In our tests on crystals that r²SCAN makes metals without moments, the entropy at 298 K was typically 2% from the measured one and at worst 13% too low (13 crystals), the highest optical frequency at Γ, without any longitudinal shift, typically 4% and at worst 14% (14), and the zone's boundary wasn't tested."}, "notes": ["The force constants are from frozen waves at 8 distinct wavevectors, on a superlattice that is at least 13 Å across. The softest waves were calculated again with more k-points.", "The electrons are smeared by 0.15 eV, which weakens any anomaly that comes from the Fermi surface.", "The sums over the modes are given whether or not the crystal survives to each temperature, and leave out anharmonicity, thermal expansion and the electrons' part.", "The k-points can move a metal's low modes far: in our tests a denser mesh raised one by half in one metal, and made a large imaginary one real in another.", "An instability that the Fermi surface causes between the calculated wavevectors could be missed, as could a weak one to a uniform strain.", "The Debye temperature is that of a Debye spectrum with the same mean frequency, and can lie far from the usual one, which rests on the sound waves.", "The dispersion's lines are in the reciprocal axes of the conventional cell, and run from Γ up to the wave that doubles the primitive cell. A point with * is interpolated, which is least sure for the lowest branches, and can make a real mode imaginary.", "Wavevectors q are in the reciprocal axes of the conventional cell.", "The values leave out spin–orbit coupling.", "The remaining notes are on the crystal's structure and ground state.", "r²SCAN puts Cu's and Ag's filled d levels too high, so such a compound's gap is typically 0.6 to 1.1 eV too narrow, and can close."], "caution": "Some of these results are doubtful; see the notes after them.", "values": {"has_imaginary_modes": false, "highest_frequency_cm-1": 317, "optical_frequencies_at_gamma_cm-1": [24, 30, 32, 38, 41, 44, 48, 49, 51, 52, 54, 61, 74, 77, 104, 110, 118, 124, 124, 127, 129, 199, 203, 206, 217, 227, 232, 242, 246, 247, 257, 260, 264, 271, 271, 274, 283, 288, 292, 293, 297, 301, 309, 313, 315], "frequencies_at_zone_boundary_cm-1": {"q = (0, 1/2, 0)": [22, 26, 27, 28, 29, 33, 39, 41, 44, 48, 48, 52, 54, 68, 72, 73, 75, 94, 112, 120, 124, 125, 128, 128, 204, 209, 212, 227, 227, 235, 243, 252, 252, 256, 260, 261, 264, 272, 274, 274, 292, 294, 294, 299, 307, 309, 315, 315], "q = (0, 0, 1/2)": [24, 24, 27, 27, 28, 28, 44, 44, 46, 46, 47, 47, 52, 52, 74, 74, 94, 94, 122, 122, 126, 126, 128, 128, 202, 202, 223, 223, 232, 232, 249, 249, 252, 252, 259, 259, 274, 274, 277, 277, 288, 288, 297, 297, 305, 305, 312, 312], "q = (0, 1/2, 1/2)": [27, 27, 29, 29, 37, 37, 37, 37, 42, 42, 56, 56, 57, 57, 69, 69, 99, 99, 121, 121, 126, 126, 128, 128, 209, 209, 235, 235, 240, 240, 244, 244, 248, 248, 255, 255, 268, 268, 272, 272, 291, 291, 300, 300, 307, 307, 309, 309], "q = (1/2, 0, 0)": [27, 27, 32, 32, 39, 39, 40, 40, 46, 46, 48, 48, 67, 67, 76, 76, 84, 84, 112, 112, 121, 121, 127, 127, 216, 216, 228, 228, 238, 238, 241, 241, 251, 251, 262, 262, 270, 270, 276, 276, 281, 281, 306, 306, 308, 308, 314, 314], "q = (1/2, 0, 1/2)": [30, 30, 31, 31, 38, 38, 40, 40, 46, 46, 46, 46, 72, 72, 72, 72, 105, 105, 107, 107, 125, 125, 128, 128, 224, 224, 226, 226, 239, 239, 247, 247, 249, 249, 259, 259, 266, 266, 276, 276, 281, 281, 305, 305, 308, 308, 310, 310], "q = (1/2, 1/2, 0)": [30, 30, 32, 32, 37, 37, 40, 40, 45, 45, 51, 51, 72, 72, 72, 72, 95, 95, 109, 109, 120, 120, 128, 128, 217, 217, 224, 224, 240, 240, 245, 245, 250, 250, 262, 262, 263, 263, 273, 273, 287, 287, 306, 306, 307, 307, 314, 314], "q = (1/2, 1/2, 1/2)": [31, 31, 33, 33, 37, 37, 39, 39, 45, 45, 48, 48, 71, 71, 72, 72, 112, 112, 113, 113, 123, 123, 125, 125, 232, 232, 233, 233, 239, 239, 242, 242, 250, 250, 257, 257, 261, 261, 271, 271, 286, 286, 304, 304, 308, 308, 310, 310]}, "dispersion_cm-1": {"(ζ, 0, 0)": {"ζ = 0": [0, 0, 0, 24, 30, 32, 38, 41, 45, 48, 49, 51, 52, 54, 61, 74, 77, 104, 110, 118, 124, 124, 127, 129, 199, 203, 206, 217, 227, 232, 242, 246, 247, 257, 260, 264, 271, 271, 274, 283, 288, 292, 293, 297, 301, 309, 313, 315], "ζ = 1/4*": [14, 17, 28, 31, 32, 35, 38, 43, 46, 47, 50, 50, 58, 62, 66, 72, 77, 101, 107, 119, 121, 123, 127, 128, 209, 216, 218, 221, 224, 235, 242, 242, 249, 255, 260, 266, 268, 271, 273, 281, 283, 287, 301, 304, 304, 310, 312, 315], "ζ = 1/2": [27, 27, 32, 32, 39, 39, 40, 40, 46, 46, 48, 48, 67, 67, 76, 76, 84, 84, 112, 112, 121, 121, 127, 127, 216, 216, 228, 228, 238, 238, 241, 241, 251, 251, 262, 262, 270, 270, 276, 276, 281, 281, 306, 306, 308, 308, 314, 314]}, "(0, ζ, 0)": {"ζ = 0": [0, 0, 0, 24, 30, 32, 38, 41, 45, 48, 49, 51, 52, 54, 61, 74, 77, 104, 110, 118, 124, 124, 127, 129, 199, 203, 206, 217, 227, 232, 242, 246, 247, 257, 260, 264, 271, 271, 274, 283, 288, 292, 293, 297, 301, 309, 313, 315], "ζ = 1/4*": [15, 16, 25, 31, 34, 38, 41, 42, 44, 47, 47, 49, 52, 53, 66, 73, 76, 102, 111, 121, 121, 125, 127, 129, 201, 206, 209, 227, 232, 234, 236, 247, 249, 257, 258, 261, 268, 271, 274, 278, 290, 293, 293, 299, 304, 309, 313, 317], "ζ = 1/2": [22, 26, 27, 28, 29, 33, 39, 41, 44, 48, 48, 52, 54, 68, 72, 73, 75, 94, 112, 120, 124, 125, 128, 128, 204, 209, 212, 227, 227, 235, 243, 252, 252, 256, 260, 261, 264, 272, 274, 274, 292, 294, 294, 299, 307, 309, 315, 315]}, "(0, 0, ζ)": {"ζ = 0": [0, 0, 0, 24, 30, 32, 38, 41, 45, 48, 49, 51, 52, 54, 61, 74, 77, 104, 110, 118, 124, 124, 127, 129, 199, 203, 206, 217, 227, 232, 242, 246, 247, 257, 260, 264, 271, 271, 274, 283, 288, 292, 293, 297, 301, 309, 313, 315], "ζ = 1/4*": [18, 18, 25, 27, 29, 35, 42, 44, 45, 45, 48, 50, 51, 53, 67, 73, 76, 106, 115, 122, 125, 126, 127, 128, 200, 203, 218, 224, 228, 232, 242, 245, 248, 256, 259, 262, 271, 273, 273, 282, 288, 289, 293, 296, 303, 308, 313, 315], "ζ = 1/2": [24, 24, 27, 27, 28, 28, 44, 44, 46, 46, 47, 47, 52, 52, 74, 74, 94, 94, 122, 122, 126, 126, 128, 128, 202, 202, 223, 223, 232, 232, 249, 249, 252, 252, 259, 259, 274, 274, 277, 277, 288, 288, 297, 297, 305, 305, 312, 312]}}, "density_of_states": {"bin_width_cm-1": 20, "percent_of_modes": [0, 14, 12, 8, 2, 5, 10, 0, 0, 0, 4, 9, 11, 10, 6, 11]}, "mean_frequency_cm-1": 167, "mean_frequency_by_element_cm-1": {"Cu": 113, "Hg": 57, "In": 121, "S": 247}, "debye_temperature_of_the_mean_frequency_K": 320, "widest_gap_cm-1": 70, "branch_groups": [{"branches": 24, "range_cm-1": [0, 129], "kinetic_energy_percent": {"Hg": 48, "Cu": 22, "In": 21}}, {"branches": 24, "range_cm-1": [199, 317], "kinetic_energy_percent": {"S": 91}}], "zero_point_energy_meV_per_atom": 31.0, "vibrational_free_energy_meV_per_atom": {"50 K": 29, "100 K": 23, "200 K": -1, "298 K": -36, "600 K": -186, "1000 K": -443}, "vibrational_entropy_J_per_K_mol_atoms": {"50 K": 8.0, "100 K": 16.5, "200 K": 29.5, "298 K": 38.5, "600 K": 55.3, "1000 K": 67.9}, "isochoric_heat_capacity_J_per_K_mol_atoms": {"50 K": 9.4, "100 K": 15.6, "200 K": 21.4, "298 K": 23.2, "600 K": 24.5, "1000 K": 24.8}, "isochoric_specific_heat_at_298_K_J_per_g_K": 0.262, "mean_on_site_force_constant_N_per_m": {"Cu": 60, "Hg": 65, "In": 146, "S": 123}, "rms_displacement_along_one_axis_at_298_K_Å": {"Cu": 0.138, "Hg": 0.16, "In": 0.116, "S": 0.116}, "rms_displacement_along_one_axis_at_0_K_Å": {"Cu": 0.055, "Hg": 0.046, "In": 0.042, "S": 0.053}, "rms_displacement_by_axis_at_298_K_Å": {"Cu": {"a": 0.141, "b": 0.135, "c": 0.137}, "Hg": {"a": 0.163, "b": 0.157, "c": 0.16}, "In": {"a": 0.118, "b": 0.115, "c": 0.114}, "S": {"a": 0.118, "b": 0.116, "c": 0.115}}}, "structure": {"cell": {"a": 8.022, "b": 7.059, "c": 6.648}, "sites": [["Cu", "2a", 0, 0.1621, 0], ["Hg", "4b", 0.2488, 0.3318, 0.4942], ["In", "2a", 0, 0.8377, 0.4979], ["S", "2a", 0, 0.1577, 0.6538], ["S", "2a", 0, 0.8601, 0.1239], ["S", "4b", 0.2359, 0.3202, 0.1069]], "relaxed_in": "r²SCAN", "starting_structure": "a calculated one from the Alexandria database"}, "ground_state": {"method": "r²SCAN", "program": "dft", "energy_above_hull_meV_per_atom": 15, "magnetic_order": "none"}, "notes_on_the_results": {"notes": ["The zone's boundary is listed only where a wave doubles the cell. The softest mode there has 79% of its kinetic energy on Hg, and moves the atoms mostly along a. Hg moves furthest.", "It's calculated as a metal, without LO–TO splitting, so if the real crystal has a gap, the top of each band of modes may be too low."]}, "run_times": {"this_property": ["r²SCAN single point (16 atoms, 128 k-points): 55 s on 4 vCPUs (AMD EPYC).", "r²SCAN single point, 133 runs: from 18 s (16 atoms, 128 k-points) to 1.7 min (32 atoms, 128 k-points) on 16 vCPUs (AMD EPYC), summing to 1.8 h.", "phonopy, phonon spectrum and thermal properties from given force constants (16 atoms): 2 s on 4 vCPUs (AMD EPYC).", "phonopy, phonon density of states from given force constants (16 atoms): 1 s on 4 vCPUs (AMD EPYC).", "phonopy, phonon dispersion from given force constants (16 atoms): 2 s on 4 vCPUs (AMD EPYC).", "Together these used 29 vCPU-hours."]}}